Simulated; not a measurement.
{"property": "hyperfine couplings of a paramagnetic defect, as ESR and ENDOR would see them", "host": "bulk hexagonal BN", "formula": "BN", "defect": "Mg on a site of B next to N on a site of B", "symbol": "Mg_B–N_B", "charge": 2, "spin_S": "1/2", "method": "Every coupling is calculated by DFT, and not measured, in the plane-wave PAW program VASP 6.6.1 (a patched build), with the tensors as in Szász, Hornos, Marsman and Gali (Phys. Rev. B 88, 075202). Each is under its method's name: the screened hybrid HSE06; DD-PBE0, an unscreened hybrid with a share of 1/ε∞ = 0.262 of exact exchange (with ε∞ from r²SCAN in our DFT code); the meta-GGA r²SCAN; or the GGA PBEsol. With less exact exchange a trapped carrier tends to spread further. The cell has 168 sites, on the measured lattice (Wyckoff, Crystal Structures, volume 1, 1963), with the Γ point alone, a cutoff of 405 eV and the PAW files B, Mg_pv and N. The starting structure and the spin came from an earlier search over sites, shapes and spins, in r²SCAN and HSE06 in our DFT code. HSE06 relaxed it at that spin, aiming at forces under 0.05 eV/Å. Each method was then made self-consistent at that one structure and spin, from HSE06's orbitals. The contact term includes VASP's perturbative term for the core's polarisation at B and N, which VASP finds with a GGA's potential in every method. It leaves out the frozen core's polarisation at Mg. The calculation is scalar-relativistic, with no spin–orbit coupling, and so has no g shift and no orbital term. It has no vibrations either. Nuclear spins, moments and abundances are from EasySpin's table, after Stone (IAEA INDC(NDS)-0658 and 0650).", "lab_check": "For nuclei other than transition-metal guests' own, the method passed its check against 73 measured couplings of 45 centres: HSE06's median error in a coupling's size was 7%, with 65 within 30%. DD-PBE0's was 7%, r²SCAN's 10% and PBEsol's 19%. HSE06's median error in 16 measured quadrupole couplings' sizes was 8%, and 58 of 71 centres had the point group of their source's model. Signs weren't checked, and many of the measured values were read from abstracts or from others' tables. Another 8 measured centres have no finished calculation.", "known_error": "In tests in HSE06 on a few centres, the largest coupling of the atom with the most spin changed by up to 7% in a cell twice as large (5 centres, in SiC, AlN, Si₃N₄ and HfO₂), by up to 3% with a higher cutoff and finer grids (9 centres), and by under 1% when relaxed further (10). In the first two of those tests, weaker couplings changed by up to 11% and 6%. All of those were at the Γ point. For five more centres in smaller cells of InGaZnO₄, In₂O₃ and ZnO, three of them at a mean-value point, the higher cutoff and finer grids changed none by over 4%. In narrower gaps the spin reaches further, and the errors are larger: for Se⁺ in Si, in PBEsol, 512 sites on a mesh changed the nearest Si's coupling by about 20%, and a weaker one by over a factor of two. Each PAW file was tested on a few small radicals or free ions, against all-electron X2C in PySCF in the same functional, with the coupling's operator by our own code. Each isotope below has VASP's error in a for the worst test with s-like spin, and for the worst with pure p or d spin, whose a comes from polarisation alone, where there was such a test. Those errors are percentages of the all-electron HSE06 value, and a positive one lies on the side away from zero. With p or d spin, much of r²SCAN's and PBEsol's difference from HSE06 in a is this error in the core's treatment, so b and the atoms' spins compare the functionals more fairly. The field gradients weren't tested in that way. Quadrupole couplings of B, Zn, Ga, Ge and In may be somewhat off. Searching 61 defects again, with three times the random moves, found a lower state at 7 of their 183 stable charges (4%).", "definitions": "Couplings are for H = S·A·I, with the state's whole spin S, and include the sign of the isotope's magnetic moment. The isotropic part a is the contact term. The axial part b is half of the dipolar principal value of largest size, so an axial tensor has a + 2b along its axis and a − b across it. At g = 2, 28.0 MHz splits a line by 1 mT. Vzz is the electric field gradient's principal value of largest size, and η is |Vxx − Vyy|/|Vzz|. In the methods other than HSE06, b and Vzz are from the principal values whose axes lie nearest to HSE06's. An atom's spin is the net spin, in electrons, of all the space that is nearer to it than to any other atom, so a vacancy's is shared among its neighbours. The parts by angular momentum are those within its PAW sphere, which misses much of a diffuse orbital and can take in some of a neighbour's. Places are in Å from the defect's middle. They and the axes are in the Cartesian frame of the primitive cell below. A small v is a vacancy.", "structure_in_HSE06": {"in_words": "One Mg lies between the sites, with 4 N at 1.94 to 2.11 Å. One N lies on a 3-fold site of B, with 3 N at 1.27 to 1.36 Å. A 3-fold site of B is empty, 1.28 Å from the Mg and 2.58 Å from the N. Those two atoms are 2.90 Å apart. A host's atom between the sites, with an empty site beside it, has sometimes just swung aside, with its bonds whole.", "atoms_as_element_x_y_z_spin": ["Mg -0.38 -0.81 0.83 0.00", "N 0.82 1.53 -0.39 0.00", "N -0.29 0.93 -0.24 0.00", "N 0.85 2.88 -0.52 0.00", "N 1.98 0.82 -0.40 0.00", "N 0.85 -1.50 -0.49 0.16", "N -1.80 -1.55 -0.32 0.65"]}, "spin_on_all_atoms_by_element": {"HSE06": {"B": 0.02, "Mg": 0.0, "N": 0.98}, "DD-PBE0": {"B": 0.02, "Mg": 0.0, "N": 0.98}, "r²SCAN": {"B": 0.01, "Mg": 0.0, "N": 0.99}, "PBEsol": {"B": 0.05, "Mg": 0.0, "N": 0.95}}, "isotopes": {"²⁵Mg": {"I": "5/2", "γ/2π_MHz/T": -2.608, "Q_barn": 0.199, "natural_abundance_percent": 10.0, "tests_on_radicals": {"with s-like spin": {"all_electron_a_in_HSE06_MHz": -177, "VASP's_error_percent": {"HSE06": 0, "r²SCAN": -6, "PBEsol": 0}}, "VASP's_error_in_b_in_HSE06_percent": 1}}, "¹⁴N": {"I": "1", "γ/2π_MHz/T": 3.078, "Q_barn": 0.02044, "natural_abundance_percent": 99.632, "tests_on_radicals": {"with s-like spin": {"all_electron_a_in_HSE06_MHz": 127, "VASP's_error_percent": {"HSE06": 2, "r²SCAN": 13, "PBEsol": 5}}, "with pure p spin": {"all_electron_a_in_HSE06_MHz": 26.2, "VASP's_error_percent": {"HSE06": 6, "r²SCAN": 67, "PBEsol": 22}}, "VASP's_error_in_b_in_HSE06_percent": 3}}, "¹¹B": {"I": "3/2", "γ/2π_MHz/T": 13.663, "Q_barn": 0.04059, "natural_abundance_percent": 80.1, "tests_on_radicals": {"with s-like spin": {"all_electron_a_in_HSE06_MHz": 375, "VASP's_error_percent": {"HSE06": 1, "r²SCAN": 2, "PBEsol": 4}}, "with pure p spin": {"all_electron_a_in_HSE06_MHz": -22.0, "VASP's_error_percent": {"HSE06": 99, "r²SCAN": -81, "PBEsol": 5}}, "VASP's_error_in_b_in_HSE06_percent": 2}}}, "about_the_shells": "No symmetry was imposed on the runs. The approximate point group has those of the crystal's operations that keep the nearby atoms within 0.07 Å (0.2 Å in a flexible network, if its bonds match), and the main spins and their couplings within 15%, in HSE06 or on a mesh if one was run. Spins and tensors are averaged over it, since the supercell and its k-point often have less symmetry than the defect. Where they split like nuclei by more than that, the group found is too low. A shell is the nuclei of one element that lie about as far from the defect's middle and whose principal values match within about 5% of the largest, by symmetry or by chance. Its values are their mean, and its place, neighbours and axis are those of one of them. Only the defect's own atoms, those with the most spin and the most strongly coupled are given, and none that lies nearly as close to the defect's image in the next cell. The values are for one frozen structure, whose spin can be gathered on fewer atoms than ESR finds. A real centre that hops or tunnels between like distortions shows their average, and one on another of the host's sites may differ.", "approximate_point_group": "C1", "shells": [{"nucleus": "²⁵Mg", "count": 1, "role": "the defect's own", "place_Å": "-0.38 -0.81 0.83", "from_the_nearest_atom_with_the_most_spin_Å": 1.97, "neighbours": "4 N at 1.94 to 2.11 Å", "spin_on_each_atom": {"HSE06": 0.0, "DD-PBE0": 0.0, "r²SCAN": 0.001, "PBEsol": 0.004}, "spin_in_its_sphere_in_HSE06": {"s": -0.003, "d": 0.003}, "isotropic_a_MHz": {"HSE06": 7.52, "DD-PBE0": 7.55, "r²SCAN": 6.51, "PBEsol": 5.66}, "axial_b_MHz": {"HSE06": -0.64, "DD-PBE0": -0.65, "r²SCAN": -0.59, "PBEsol": -0.59}, "principal_values_in_HSE06_MHz": [8.28, 8.04, 6.24], "axis_of_b_in_HSE06": "0.91 0.02 0.41", "quadrupole_coupling_eQVzz/h_MHz": {"HSE06": -14.4, "DD-PBE0": -14.4, "r²SCAN": -13.8, "PBEsol": -12.7}, "η_in_HSE06": 0.54}, {"nucleus": "¹⁴N", "count": 1, "role": "the defect's own", "place_Å": "0.82 1.53 -0.39", "from_the_nearest_atom_with_the_most_spin_Å": 4.04, "neighbours": "3 N at 1.27 to 1.36 Å", "spin_on_each_atom": {"HSE06": -0.004, "DD-PBE0": -0.004, "r²SCAN": -0.004, "PBEsol": -0.002}, "spin_in_its_sphere_in_HSE06": {"p": -0.003}, "isotropic_a_MHz": {"HSE06": -0.37, "DD-PBE0": -0.36, "r²SCAN": -0.52, "PBEsol": -0.21}, "core's_part_of_a_in_HSE06_MHz": 0.28, "axial_b_MHz": {"HSE06": -0.41, "DD-PBE0": -0.42, "r²SCAN": -0.43, "PBEsol": -0.28}, "principal_values_in_HSE06_MHz": [-1.2, 0.2, -0.11], "axis_of_b_in_HSE06": "-0.10 0.02 1.00", "quadrupole_coupling_eQVzz/h_MHz": {"HSE06": 0.91, "DD-PBE0": 0.88, "r²SCAN": 1.2, "PBEsol": 1.33}, "η_in_HSE06": 0.28}, {"nucleus": "¹⁴N", "count": 1, "role": "the one with the most spin in HSE06", "place_Å": "-1.80 -1.55 -0.32", "neighbours": "2 B at 1.43 Å and 1 Mg at 1.97 Å", "spin_on_each_atom": {"HSE06": 0.65, "DD-PBE0": 0.66, "r²SCAN": 0.602, "PBEsol": 0.499}, "spin_in_its_sphere_in_HSE06": {"s": 0.022, "p": 0.452}, "isotropic_a_MHz": {"HSE06": 39.2, "DD-PBE0": 39.5, "r²SCAN": 52.9, "PBEsol": 25.9}, "core's_part_of_a_in_HSE06_MHz": -32.8, "axial_b_MHz": {"HSE06": 33.2, "DD-PBE0": 33.7, "r²SCAN": 31.3, "PBEsol": 25.2}, "principal_values_in_HSE06_MHz": [106, 6.82, 5.31], "axis_of_b_in_HSE06": "0.77 0.41 -0.49", "quadrupole_coupling_eQVzz/h_MHz": {"HSE06": 4.1, "DD-PBE0": 4.18, "r²SCAN": 3.66, "PBEsol": 2.86}, "η_in_HSE06": 0.45}, {"nucleus": "¹⁴N", "count": 1, "place_Å": "0.85 -1.50 -0.49", "from_the_nearest_atom_with_the_most_spin_Å": 2.66, "neighbours": "2 B at 1.39 to 1.42 Å and 1 Mg at 1.94 Å", "spin_on_each_atom": {"HSE06": 0.16, "DD-PBE0": 0.154, "r²SCAN": 0.185, "PBEsol": 0.215}, "spin_in_its_sphere_in_HSE06": {"s": 0.013, "p": 0.119}, "isotropic_a_MHz": {"HSE06": 31.3, "DD-PBE0": 31.0, "r²SCAN": 35.6, "PBEsol": 32.3}, "core's_part_of_a_in_HSE06_MHz": -8.28, "axial_b_MHz": {"HSE06": 8.53, "DD-PBE0": 8.25, "r²SCAN": 9.79, "PBEsol": 10.8}, "principal_values_in_HSE06_MHz": [48.4, 23.3, 22.3], "axis_of_b_in_HSE06": "0.91 -0.38 0.20", "quadrupole_coupling_eQVzz/h_MHz": {"HSE06": -1.81, "DD-PBE0": -1.86, "r²SCAN": -1.73, "PBEsol": -1.44}, "η_in_HSE06": 0.62}, {"nucleus": "¹¹B", "count": 1, "place_Å": "-1.70 -2.96 -0.53", "from_the_nearest_atom_with_the_most_spin_Å": 1.43, "neighbours": "3 N at 1.43 to 1.44 Å", "spin_on_each_atom": {"HSE06": -0.002, "DD-PBE0": -0.002, "r²SCAN": -0.006, "PBEsol": 0.003}, "spin_in_its_sphere_in_HSE06": {"s": -0.004, "p": -0.008}, "isotropic_a_MHz": {"HSE06": -19.5, "DD-PBE0": -19.8, "r²SCAN": -22.1, "PBEsol": -12.6}, "core's_part_of_a_in_HSE06_MHz": 1.34, "axial_b_MHz": {"HSE06": 3.99, "DD-PBE0": 4.06, "r²SCAN": 3.6, "PBEsol": 3.01}, "principal_values_in_HSE06_MHz": [-25.2, -21.8, -11.6], "axis_of_b_in_HSE06": "-0.04 0.95 0.29", "quadrupole_coupling_eQVzz/h_MHz": {"HSE06": 3.74, "DD-PBE0": 3.75, "r²SCAN": 3.77, "PBEsol": 3.48}, "η_in_HSE06": 0.21}, {"nucleus": "¹¹B", "count": 1, "place_Å": "-2.95 -0.71 -0.49", "from_the_nearest_atom_with_the_most_spin_Å": 1.43, "neighbours": "3 N at 1.43 to 1.46 Å", "spin_on_each_atom": {"HSE06": 0.007, "DD-PBE0": 0.007, "r²SCAN": 0.002, "PBEsol": 0.011}, "spin_in_its_sphere_in_HSE06": {"s": -0.003, "p": -0.001}, "isotropic_a_MHz": {"HSE06": -15.0, "DD-PBE0": -15.2, "r²SCAN": -17.3, "PBEsol": -8.73}, "core's_part_of_a_in_HSE06_MHz": 0.31, "axial_b_MHz": {"HSE06": 5.34, "DD-PBE0": 5.4, "r²SCAN": 5.0, "PBEsol": 4.32}, "principal_values_in_HSE06_MHz": [-22.0, -18.6, -4.32], "axis_of_b_in_HSE06": "0.76 -0.56 0.32", "quadrupole_coupling_eQVzz/h_MHz": {"HSE06": 3.66, "DD-PBE0": 3.69, "r²SCAN": 3.69, "PBEsol": 3.39}, "η_in_HSE06": 0.13}, {"nucleus": "¹⁴N", "count": 1, "place_Å": "-4.20 -1.43 -0.50", "from_the_nearest_atom_with_the_most_spin_Å": 2.41, "neighbours": "3 B at 1.44 to 1.46 Å", "spin_on_each_atom": {"HSE06": 0.047, "DD-PBE0": 0.047, "r²SCAN": 0.05, "PBEsol": 0.048}, "spin_in_its_sphere_in_HSE06": {"s": 0.003, "p": 0.036}, "isotropic_a_MHz": {"HSE06": 7.35, "DD-PBE0": 7.45, "r²SCAN": 8.24, "PBEsol": 5.55}, "core's_part_of_a_in_HSE06_MHz": -2.66, "axial_b_MHz": {"HSE06": 2.84, "DD-PBE0": 2.83, "r²SCAN": 3.02, "PBEsol": 2.79}, "principal_values_in_HSE06_MHz": [13.0, 4.66, 4.36], "axis_of_b_in_HSE06": "0.78 0.12 0.62", "quadrupole_coupling_eQVzz/h_MHz": {"HSE06": 0.31, "DD-PBE0": 0.32, "r²SCAN": 0.3, "PBEsol": 0.32}, "η_in_HSE06": 0.67}, {"nucleus": "¹⁴N", "count": 1, "place_Å": "-2.95 -3.64 -0.52", "from_the_nearest_atom_with_the_most_spin_Å": 2.4, "neighbours": "3 B at 1.43 to 1.45 Å", "spin_on_each_atom": {"HSE06": 0.043, "DD-PBE0": 0.043, "r²SCAN": 0.047, "PBEsol": 0.045}, "spin_in_its_sphere_in_HSE06": {"s": 0.003, "p": 0.034}, "isotropic_a_MHz": {"HSE06": 7.23, "DD-PBE0": 7.33, "r²SCAN": 8.05, "PBEsol": 5.65}, "core's_part_of_a_in_HSE06_MHz": -2.48, "axial_b_MHz": {"HSE06": 2.66, "DD-PBE0": 2.65, "r²SCAN": 2.85, "PBEsol": 2.63}, "principal_values_in_HSE06_MHz": [12.5, 4.7, 4.44], "axis_of_b_in_HSE06": "0.57 0.58 0.58", "quadrupole_coupling_eQVzz/h_MHz": {"HSE06": 0.26, "DD-PBE0": 0.26, "r²SCAN": 0.27, "PBEsol": 0.35}, "η_in_HSE06": 0.79}], "agreement_between_methods": {"about": "Each is against HSE06. The overlap is 1 − Σ|s − s′|/Σ(|s| + |s′|) over all atoms, and is 1 where their spins are the same. The counts and the mean are over the shells above that have a principal value of 5 MHz or more in HSE06, and the mean is of the changes' sizes, in the principal value whose axis lies nearest to that of HSE06's largest. DD-PBE0 has nearly HSE06's share of exact exchange in this host, so their agreement is little test.", "DD-PBE0": {"overlap_of_the_atoms'_spins": 0.99, "shells_with_the_same_sign_of_a": "7 of 7", "same_strongest_shell": true, "mean_change_in_the_largest_principal_value_percent": 1}, "r²SCAN": {"overlap_of_the_atoms'_spins": 0.94, "shells_with_the_same_sign_of_a": "7 of 7", "same_strongest_shell": true, "mean_change_in_the_largest_principal_value_percent": 11}, "PBEsol": {"overlap_of_the_atoms'_spins": 0.85, "shells_with_the_same_sign_of_a": "7 of 7", "same_strongest_shell": true, "mean_change_in_the_largest_principal_value_percent": 22}}, "host_crystal": {"space_group": "P6_3/mmc", "primitive_cell_Å": ["2.5040 0.0000 0.0000", "-1.2520 2.1685 0.0000", "0.0000 0.0000 6.6610"], "supercell_matrix": [[-2, 3, -1], [-2, 3, 1], [5, 3, -1]], "nearest_image_Å": 12.8}, "run_times": ["a rough start in PBEsol or PBEsol+U, an HSE06 relaxation, and the couplings in HSE06 and then in the three other methods, in VASP (168 atoms): 1,860 s on 16 vCPUs (Intel Xeon)."]}